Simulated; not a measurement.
{"formula": "Pd2AuGa8", "space_group": "C2/m", "property": "plasma frequency and Fermi velocity", "method": {"name": "r²SCAN", "program": "The DFT code and BoltzTraP2 26.3.1", "known_error": "In our tests on 28 metals, its plasma frequencies missed the measured ones by 13% in the median and were mostly too high, most of all in the magnets Fe and FeSn, at 1.7 and 2.6 times the measured."}, "notes": ["BoltzTraP2 interpolated the bands from 2482 irreducible k-points. The sums over the Fermi surface are at 300 K, without spin–orbit coupling. The plasma frequency is Drude's, unscreened. All electrons are taken to have one mean free path λ, which isn't calculated. Correlations that make electrons heavier are left out."], "values": {"plasma_frequency_eV": 5.26, "rms_fermi_velocity_1e5_m_per_s": 10.3, "resistivity_times_mean_free_path_1e-16_ohm_m2": 19.2, "lowest_plasma_frequency_eV": 4.12, "highest_plasma_frequency_eV": 5.88, "resistivity_times_mean_free_path_along_best_axis_1e-16_ohm_m2": 16.1, "resistivity_times_mean_free_path_along_worst_axis_1e-16_ohm_m2": 27.5}, "structure": {"cell": {"a": 6.963, "b": 14.873, "c": 4.8, "beta": 133.28}, "sites": [["Pd", "4g", 0, 0.3426, 0], ["Au", "2a", 0, 0, 0], ["Ga", "4h", 0, 0.0997, 0.5], ["Ga", "4i", 0.4538, 0, 0.7045], ["Ga", "8j", 0.2489, 0.3134, 0.755]], "relaxed_in": "r²SCAN", "starting_structure": "a calculated one from the Alexandria database"}, "ground_state": {"method": "r²SCAN", "program": "dft", "energy_above_hull_meV_per_atom": 74, "magnetic_order": "none"}, "notes_on_the_results": {"notes": ["The plasma frequency is 5.88 eV at 13° from a, 5.59 at 13° from the normal to the ab plane and 4.12 along b, with a root mean square of 5.26. On their own k-mesh, these sums have 0.16 states per eV and atom at the Fermi level.", "The resistivity times λ is 16.1 × 10⁻¹⁶ Ω m² at 3° from a, 17.3 at 3° from the normal to the ab plane and 27.5 along b, with a harmonic mean of 19.2."]}, "run_times": {"this_property": ["r²SCAN single point with band energies, 8 runs (11 atoms, 240 k-points): from 17 s (bands at 128 k-points) to 31 s (bands at 1,241 k-points) on 16 vCPUs (AMD EPYC), summing to 3.0 min.", "BoltzTraP2, band interpolation and Boltzmann transport, 4 runs (11 atoms, 5 bands): from 12 s (128 irreducible k-points) to 35 s (2,482 irreducible k-points) on 4 vCPUs (Intel Xeon), summing to 75 s.", "Together these used 53 vCPU-minutes."]}}